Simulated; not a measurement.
{"formula": "Pd3V2S8", "space_group": "P-3m1", "property": "Seebeck coefficient against doping and temperature", "of": {"carriers": "electrons"}, "method": {"name": "Boltzmann equation at a constant relaxation time, on r²SCAN's bands with spin–orbit coupling and without rVV10", "program": "The DFT code and BoltzTraP2 26.3.1", "known_error": "In our only tests with gaps over 1 eV in r²SCAN, on three oxides and TiCoSb, whose gaps reach 2.2 eV, it fell short of all 14 measured coefficients, typically by a third."}, "notes": ["BoltzTraP2 interpolated the bands from 108 k-points that symmetry leaves distinct, and misses further points near the edges by about 1 meV.", "Each mass is that of one parabolic band with as many electrons and the same conductivity or Seebeck coefficient. Those are of the electrons alone, and count the undoped crystal's own among them.", "The values without an axis are for grains of all orientations side by side.", "While one sign of carrier conducts, the coefficient depends on how the relaxation time changes with energy, and not on its length. The second set of values has scattering in proportion to the density of states, which in doped crystals missed measurements by more, nearly always falling short, and sometimes had the wrong sign.", "The highest power factor is sought among the dopings of 10¹⁷ to 10²¹ per cm³ that give the coefficient the carriers' own sign, and leave the Fermi level within 0.5 eV of the gap.", "Doping only moves the Fermi level in the static crystal's bands, which is crude at 10²¹ per cm³. Phonon drag and polarons are left out, and whether the crystal can be so doped or so heated isn't calculated."], "caution": "Some of these results are doubtful; see the notes after them.", "values": {"net_doping_per_cm3": [1e+18, 1e+19, 1e+20, 1e+21], "seebeck_coefficient_microvolt_per_K": {"300 K": [-556, -360, -176, -44], "600 K": [-647, -450, -256, -88], "900 K": [-429, -492, -304, -124]}, "seebeck_coefficient_with_scattering_by_density_of_states_microvolt_per_K": {"300 K": [-492, -296, -119, -28], "600 K": [-589, -392, -201, -49], "900 K": [-534, -442, -249, -73]}, "seebeck_coefficient_by_axis_microvolt_per_K": {"a": {"300 K": [-558, -362, -178, -44], "600 K": [-648, -451, -257, -88], "900 K": [-523, -497, -306, -128]}, "c": {"300 K": [-554, -357, -174, -45], "600 K": [-646, -449, -255, -87], "900 K": [-338, -487, -302, -120]}}, "conductivity_over_relaxation_time_1e18_per_ohm_m_s": {"300 K": [0.028, 0.28, 2.6, 19], "600 K": [0.023, 0.23, 2.2, 17], "900 K": [0.037, 0.2, 1.9, 15]}, "conductivity_over_relaxation_time_by_axis_1e18_per_ohm_m_s": {"a": {"300 K": [0.022, 0.21, 2.1, 15], "600 K": [0.018, 0.18, 1.8, 14], "900 K": [0.027, 0.15, 1.5, 12]}, "c": {"300 K": [0.04, 0.4, 3.8, 27], "600 K": [0.033, 0.33, 3.2, 25], "900 K": [0.057, 0.28, 2.7, 22]}}, "undoped_seebeck_coefficient_microvolt_per_K": {"600 K": -321, "900 K": -227}, "undoped_seebeck_coefficient_with_scattering_by_density_of_states_microvolt_per_K": {"600 K": -710, "900 K": -485}, "undoped_seebeck_coefficient_by_axis_microvolt_per_K": {"a": {"600 K": -522, "900 K": -396}, "c": {"600 K": -150, "900 K": -86}}, "undoped_conductivity_over_relaxation_time_1e18_per_ohm_m_s": {"600 K": 0.00067, "900 K": 0.029}, "undoped_conductivity_over_relaxation_time_by_axis_1e18_per_ohm_m_s": {"a": {"600 K": 0.00046, "900 K": 0.02}, "c": {"600 K": 0.0011, "900 K": 0.047}}, "undoped_carriers_of_each_sign_per_cm3": {"600 K": 2e+16, "900 K": 1e+18}, "fermi_level_above_the_conduction_band_bottom_eV": {"300 K": [-0.1, -0.04, 0.03, 0.18], "600 K": [-0.27, -0.15, -0.02, 0.17], "900 K": [-0.42, -0.28, -0.09, 0.14]}, "conductivity_mass_in_electron_masses": {"300 K": [1.0, 1.0, 1.1, 1.5], "600 K": [1.2, 1.2, 1.3, 1.6], "900 K": [1.5, 1.5, 1.5, 1.8]}, "seebeck_mass_in_electron_masses": {"300 K": [1.6, 1.6, 1.7, 1.5], "600 K": [1.7, 1.7, 1.7, 1.5], "900 K": [1.6, 1.6, 1.6, 1.6]}, "highest_power_factor_over_relaxation_time_1e10_W_per_m_K2_s": {"300 K": 8.5, "600 K": 18, "900 K": 26}, "doping_at_that_power_factor_per_cm3": {"300 K": 2e+20, "600 K": 3e+20, "900 K": 5e+20}, "seebeck_coefficient_at_that_power_factor_microvolt_per_K": {"300 K": -140, "600 K": -166, "900 K": -171}, "gap_of_these_bands_eV": 1.01}, "structure": {"cell": {"a": 7.235, "c": 6.352}, "sites": [["Pd", "3e", 0.5, 0, 0], ["V", "2d", "1/3", "2/3", 0.3119], ["S", "2d", "1/3", "2/3", 0.6331], ["S", "6i", 0.1716, 0.8284, 0.1852]], "relaxed_in": "r²SCAN+rVV10", "starting_structure": "a calculated one from the Open Quantum Materials Database"}, "ground_state": {"method": "r²SCAN+rVV10", "program": "dft", "energy_above_hull_meV_per_atom": 53, "magnetic_order": "none"}, "notes_on_the_results": {"notes": ["The undoped crystal's own electrons and holes change the coefficient by 10 μV/K or more up to 10¹⁸ per cm³ at 900 K, and the second set's often at heavier doping and lower temperature too. Those values hang on the gap, and on giving electrons and holes the same relaxation time. r²SCAN usually makes a gap too narrow. HSE06 gives these bands a gap of 1.71 eV.", "The bands have a gap of 1.01 eV, against a gap of 1.02 eV without spin–orbit coupling.", "Within 0.3 eV of their bottom, the conduction bands have minima at K (2 valleys). Valleys with a barrier of under 15 meV between them count as one.", "The undoped values hang on the gap, and the coefficient above all on the assumption that electrons and holes have the same relaxation time. At 600 K they hold only for a perfect crystal, since a real one's defects can outnumber so few carriers. At 600 K the coefficient can be tens of μV/K off, since the sums count no state over 18 kT from the Fermi level. At 300 K the gap is too wide for the sums to give them.", "The remaining notes are on the crystal's structure and ground state.", "At its size, the gap in r²SCAN+rVV10 is typically 20 to 40% too narrow, by our tests, and can be under half the real one."]}, "run_times": {"this_property": ["r²SCAN single point, 2 runs (13 atoms): 8 s (48 k-points) and 12 s (150 k-points) on 4 vCPUs (AMD EPYC).", "r²SCAN single point with band energies, 3 runs (13 atoms, 48 k-points): from 15 s (bands at 15 k-points) to 17 s (bands at 41 k-points) on 4 vCPUs (AMD EPYC), summing to 48 s.", "r²SCAN+SOC single point with band energies, 2 runs (13 atoms, 48 k-points): 13 s (bands at 24 k-points) and 33 s (bands at 124 k-points) on 16 vCPUs (AMD EPYC).", "BoltzTraP2, band interpolation and Boltzmann transport (13 atoms, 15 bands, 108 irreducible k-points): 4 s on 4 vCPUs (Intel Xeon).", "BoltzTraP2, band interpolation and search for valleys (13 atoms, 15 bands, 108 irreducible k-points): 2 s on 4 vCPUs (Intel Xeon).", "Together these used 17 vCPU-minutes."]}}